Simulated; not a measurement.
{"series": "The ions of YCp2X, in the gas", "what_changes": "the ligand X", "about": "These values are gathered from the members' own records, and the series may have further members that aren't given here. A pair of members is compared in the methods that have both. The methods disagree on it if two put it in opposite orders, each by more than any stated margin, and it's otherwise too close to tell if one is within that margin. Signs are counted likewise. A percentage is null where the mean size is within the margin. Agreement between methods doesn't show that they're right.", "quantities": [{"quantity": "the vertical ionisation energy, in eV", "methods_and_checks": ["Single points in PySCF, in a triple-zeta basis with diffuse functions (quadruple zeta for CCSD(T)), on ωB97X-D3(BJ) structures, with a shared spin–orbit shift and, unless the value is vertical, zero-point energy. A member may never have been made. The check that follows covers only the members that are marked as within it. On 24 measured vertical ionisation energies of transition metals' compounds (d⁰ and d¹⁰ halides and oxides, metallocenes and two carbonyls), ωB97M-V is off by a mean of 0.22 eV (2.3%), which passes the limit of 5% that was set beforehand, as do its trends."], "members": [{"member": "YCp3 (X = Cp)", "ωB97M-V": 7.3, "PBE0-D3(BJ)": 6.92, "r²SCAN-D4": 6.78, "B2GP-PLYP-D3(BJ)": 7.02}, {"member": "YCp2H (X = H)", "ωB97M-V": 8.48, "PBE0-D3(BJ)": 8.13, "r²SCAN-D4": 7.97, "B2GP-PLYP-D3(BJ)": 8.23}, {"member": "YCp2(SiH3) (X = SiH3, silyl)", "ωB97M-V": 7.71, "PBE0-D3(BJ)": 7.5, "r²SCAN-D4": 7.44, "B2GP-PLYP-D3(BJ)": 7.55}, {"member": "YCp2Br (X = Br)", "ωB97M-V": 8.5, "PBE0-D3(BJ)": 8.08, "r²SCAN-D4": 7.89, "B2GP-PLYP-D3(BJ)": 8.26}, {"member": "YCp2(SH) (X = SH, sulfanyl)", "ωB97M-V": 8.58, "PBE0-D3(BJ)": 8.26, "r²SCAN-D4": 8.07, "B2GP-PLYP-D3(BJ)": 8.51}], "agreement": {"margin": 0.05, "all methods": {"on_each_member's_sign": {"agree": 5, "disagree": 0}, "on_each_pair's_order": {"agree": 9, "disagree": 0, "too_close_to_tell": 1}}, "PBE0-D3(BJ) against ωB97M-V": {"on_each_member's_sign": {"agree": 5, "disagree": 0}, "on_each_pair's_order": {"agree": 9, "disagree": 0, "too_close_to_tell": 1}, "mean_difference": -0.336, "mean_absolute_difference_as_percent_of_the_mean_size": 4.1, "mean_absolute_difference_in_changes_between_members_as_percent_of_their_mean_size": 14.3}, "r²SCAN-D4 against ωB97M-V": {"on_each_member's_sign": {"agree": 5, "disagree": 0}, "on_each_pair's_order": {"agree": 9, "disagree": 0, "too_close_to_tell": 1}, "mean_difference": -0.484, "mean_absolute_difference_as_percent_of_the_mean_size": 6.0, "mean_absolute_difference_in_changes_between_members_as_percent_of_their_mean_size": 20.6}, "B2GP-PLYP-D3(BJ) against ωB97M-V": {"on_each_member's_sign": {"agree": 5, "disagree": 0}, "on_each_pair's_order": {"agree": 9, "disagree": 0, "too_close_to_tell": 1}, "mean_difference": -0.2, "mean_absolute_difference_as_percent_of_the_mean_size": 2.5, "mean_absolute_difference_in_changes_between_members_as_percent_of_their_mean_size": 15.2}}}, {"quantity": "the adiabatic ionisation energy, in eV", "methods_and_checks": ["Single points in PySCF, in a triple-zeta basis with diffuse functions (quadruple zeta for CCSD(T)), on ωB97X-D3(BJ) structures, with a shared spin–orbit shift and, unless the value is vertical, zero-point energy. A member may never have been made. Each ion has the lowest form that any start reached. Other isomers weren't searched for, and may lie lower. The check that follows covers only the members that are marked as within it. On 23 measured adiabatic ionisation energies of transition metals' compounds (small oxides, carbonyls, Cp compounds and three monofluorides), ωB97M-V is off by a mean of 0.22 eV (2.9%), which passes the limit of 5% that was set beforehand, as do its trends."], "members": [{"member": "YCp3 (X = Cp)", "ωB97M-V": 7.17, "PBE0-D3(BJ)": 6.82, "r²SCAN-D4": 6.69, "B2GP-PLYP-D3(BJ)": 6.92}, {"member": "YCp2H (X = H)", "note": "YCp2H⁺ has 1 new C–H contact at a bonding distance (1.13 Å). So this value isn't comparable with an intact ion's.", "ωB97M-V": 7.07, "PBE0-D3(BJ)": 6.78, "r²SCAN-D4": 6.8, "B2GP-PLYP-D3(BJ)": 7.04}, {"member": "YCp2(SiH3) (X = SiH3, silyl)", "note": "YCp2(SiH3)⁺ has 1 new Y–H contact at a bonding distance (2.42 Å). So this value isn't comparable with an intact ion's.", "ωB97M-V": 7.02, "PBE0-D3(BJ)": 6.86, "r²SCAN-D4": 6.8, "B2GP-PLYP-D3(BJ)": 6.89}, {"member": "YCp2Br (X = Br)", "ωB97M-V": 8.18, "PBE0-D3(BJ)": 7.96, "r²SCAN-D4": 7.82, "B2GP-PLYP-D3(BJ)": 8.16}, {"member": "YCp2(SH) (X = SH, sulfanyl)", "ωB97M-V": 7.99, "PBE0-D3(BJ)": 7.74, "r²SCAN-D4": 7.69, "B2GP-PLYP-D3(BJ)": 7.88}], "agreement": {"margin": 0.05, "all methods": {"on_each_member's_sign": {"agree": 5, "disagree": 0}, "on_each_pair's_order": {"agree": 7, "disagree": 3}}, "PBE0-D3(BJ) against ωB97M-V": {"on_each_member's_sign": {"agree": 5, "disagree": 0}, "on_each_pair's_order": {"agree": 7, "disagree": 0, "too_close_to_tell": 3}, "mean_difference": -0.254, "mean_absolute_difference_as_percent_of_the_mean_size": 3.4, "mean_absolute_difference_in_changes_between_members_as_percent_of_their_mean_size": 13.9}, "r²SCAN-D4 against ωB97M-V": {"on_each_member's_sign": {"agree": 5, "disagree": 0}, "on_each_pair's_order": {"agree": 7, "disagree": 2, "too_close_to_tell": 1}, "mean_difference": -0.326, "mean_absolute_difference_as_percent_of_the_mean_size": 4.4, "mean_absolute_difference_in_changes_between_members_as_percent_of_their_mean_size": 18.8}, "B2GP-PLYP-D3(BJ) against ωB97M-V": {"on_each_member's_sign": {"agree": 5, "disagree": 0}, "on_each_pair's_order": {"agree": 7, "disagree": 1, "too_close_to_tell": 2}, "mean_difference": -0.108, "mean_absolute_difference_as_percent_of_the_mean_size": 1.4, "mean_absolute_difference_in_changes_between_members_as_percent_of_their_mean_size": 17.3}}}, {"quantity": "the adiabatic electron affinity, in eV", "methods_and_checks": ["Single points in PySCF, in a triple-zeta basis with diffuse functions (quadruple zeta for CCSD(T)), on ωB97X-D3(BJ) structures, with a shared spin–orbit shift and, unless the value is vertical, zero-point energy. A member may never have been made. Each ion has the lowest form that any start reached. Other isomers weren't searched for, and may lie lower. The check that follows covers only the members that are marked as within it. On 36 measured adiabatic electron affinities of transition metals' compounds (mostly oxides and carbonyls, with only two halides), ωB97M-V is off by a mean of 0.20 eV (9.8%), which passes the limit of 12% that was set beforehand, as do its trends."], "members": [{"member": "YCp3 (X = Cp)", "note": "YCp3⁻ holds its electron so weakly that more diffuse functions might bind it markedly more.", "ωB97M-V": 0.25, "PBE0-D3(BJ)": 0.35, "r²SCAN-D4": 0.48, "B2GP-PLYP-D3(BJ)": 0.32}, {"member": "YCp2H (X = H)", "ωB97M-V": 0.15, "PBE0-D3(BJ)": 0.34, "r²SCAN-D4": 0.44, "B2GP-PLYP-D3(BJ)": 0.25}, {"member": "YCp2(SiH3) (X = SiH3, silyl)", "ωB97M-V": 0.51, "PBE0-D3(BJ)": 0.65, "r²SCAN-D4": 0.76, "B2GP-PLYP-D3(BJ)": 0.58}, {"member": "YCp2Br (X = Br)", "ωB97M-V": 0.49, "PBE0-D3(BJ)": 0.6, "r²SCAN-D4": 0.71, "B2GP-PLYP-D3(BJ)": 0.55}, {"member": "YCp2(SH) (X = SH, sulfanyl)", "ωB97M-V": 0.33, "PBE0-D3(BJ)": 0.46, "r²SCAN-D4": 0.56, "B2GP-PLYP-D3(BJ)": 0.41}], "agreement": {"margin": 0.05, "all methods": {"on_each_member's_sign": {"agree": 5, "disagree": 0}, "on_each_pair's_order": {"agree": 8, "disagree": 0, "too_close_to_tell": 2}}, "PBE0-D3(BJ) against ωB97M-V": {"on_each_member's_sign": {"agree": 5, "disagree": 0}, "on_each_pair's_order": {"agree": 8, "disagree": 0, "too_close_to_tell": 2}, "mean_difference": 0.134, "mean_absolute_difference_as_percent_of_the_mean_size": 38.7, "mean_absolute_difference_in_changes_between_members_as_percent_of_their_mean_size": 21.9}, "r²SCAN-D4 against ωB97M-V": {"on_each_member's_sign": {"agree": 5, "disagree": 0}, "on_each_pair's_order": {"agree": 8, "disagree": 0, "too_close_to_tell": 2}, "mean_difference": 0.244, "mean_absolute_difference_as_percent_of_the_mean_size": 70.5, "mean_absolute_difference_in_changes_between_members_as_percent_of_their_mean_size": 16.7}, "B2GP-PLYP-D3(BJ) against ωB97M-V": {"on_each_member's_sign": {"agree": 5, "disagree": 0}, "on_each_pair's_order": {"agree": 9, "disagree": 0, "too_close_to_tell": 1}, "mean_difference": 0.076, "mean_absolute_difference_as_percent_of_the_mean_size": 22.0, "mean_absolute_difference_in_changes_between_members_as_percent_of_their_mean_size": 9.4}}}, {"quantity": "the peak of the total cross section for ionisation by electrons, in Å²", "methods_and_checks": ["The binary-encounter-Bethe (BEB) model, on PySCF's Hartree–Fock orbitals with its threshold moved to DFT's ionisation energy, or on G₀W₀'s levels from ωB97X-D3(BJ). Both have core potentials beyond Ne. On 1 measured peak cross section of a transition metal's compound, BEB on Hartree–Fock's levels is off by 0.30 Å² (2.0%), but that is too few to judge."], "members": [{"member": "YCp3 (X = Cp)", "BEB on Hartree–Fock's levels": 36.7, "BEB on G₀W₀'s levels": 41.9}, {"member": "YCp2H (X = H)", "BEB on Hartree–Fock's levels": 26.2, "BEB on G₀W₀'s levels": 29.4}, {"member": "YCp2(SiH3) (X = SiH3, silyl)", "BEB on Hartree–Fock's levels": 30.3, "BEB on G₀W₀'s levels": 34.0}, {"member": "YCp2Br (X = Br)", "BEB on Hartree–Fock's levels": 29.1, "BEB on G₀W₀'s levels": 33.1}, {"member": "YCp2(SH) (X = SH, sulfanyl)", "BEB on Hartree–Fock's levels": 29.5, "BEB on G₀W₀'s levels": 33.3}], "agreement": {"BEB on G₀W₀'s levels against BEB on Hartree–Fock's levels": {"on_each_member's_sign": {"agree": 5, "disagree": 0}, "on_each_pair's_order": {"agree": 10, "disagree": 0}, "mean_difference": 3.98, "mean_absolute_difference_as_percent_of_the_mean_size": 13.1, "mean_absolute_difference_in_changes_between_members_as_percent_of_their_mean_size": 19.4}}}, {"quantity": "the mean static electronic polarisability, in Å³", "methods_and_checks": ["ωB97M-V without its VV10 term, in PySCF, with all electrons in x2c-TZVPPall and diffuse functions. The polarisability is the electronic part alone, from the dipole in small static fields. The check that follows covers only the members that are marked as within it. On 16 measured polarisabilities (of hydrides, halides, three metallocenes and OsO4), ωB97M-V is off by a mean of 0.31 Å³ (3.6%), which passes the limit of 6% that was set beforehand, as do its trends."], "members": [{"member": "YCp3 (X = Cp)", "ωB97M-V": 27.9}, {"member": "YCp2H (X = H)", "ωB97M-V": 21.3}, {"member": "YCp2(SiH3) (X = SiH3, silyl)", "ωB97M-V": 26.0}, {"member": "YCp2Br (X = Br)", "ωB97M-V": 23.7}, {"member": "YCp2(SH) (X = SH, sulfanyl)", "ωB97M-V": 24.0}]}]}